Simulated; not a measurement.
{"material": "amorphous SiO₂/largely crystalline HfO₂ with an oxide layer of 75% Nb and 25% Zr", "family": "dipole layers between amorphous silica and largely crystalline hafnia", "design": {"dopant": "Nb", "codopant": "Zr", "share": 25}, "added_cations_1e14_per_cm2": {"Nb": 5.44, "Zr": 1.81}, "method": "Learned potentials made this structure. NEP89 quenched the two films, and PET-MAD relaxed them, and then, with every mass set to 25 u, melted the middle of the stack at 5000 K, held it at 3200 K for 4.5 ps, cooled it to 1400 K in 9 ps and then to 100 K, and relaxed it. r²SCAN at 500 eV (PAW, Γ point, dipole correction) then relaxed it for up to 12 steps, towards 0.12 eV/Å. Atoms tagged 0 stayed where the potentials put them, and those tagged 2 moved as one body. The undoped stacks' and crystalline oxides' values were calculated beforehand in the DFT code, with the same PAW files. A threshold shift is the vacuum step of a blank, which is the same stack with a layer of HfO₂, less this stack's.", "check_against_measurements": "This method missed its check: for six elements, differences between mean shifts were 0.32 V off, where 0.25 was allowed and predicting no change gives 0.44. That supports a large change's direction, and not its size. The other quantities are unchecked. No measured shift was compared for Nb. No measured shift was compared for Zr.", "limits": "There is no silicon channel, gate metal or fixed charge, and the layer was put at the interface by hand. The potentials have no explicit long-range electrostatics. PET-MAD's energies favour large dipoles more than r²SCAN's do, so it probably exaggerates differences between layers. The slab's free faces can set its gap. The melt's height is fixed by an assumed volume for each oxide, which the added thickness mostly repeats.", "note": "This is one small glass. Its step scatters from glass to glass by 0.6 to 1.2 V, depending on the layer, so only the mean of many is a prediction. A state's shares are as the DFT code divides it among the atoms, and another division would give other shares.", "zero_of_the_shifts": "The blank only adds HfO₂ to HfO₂, which should shift nothing, yet its vacuum step lies 0.26 ± 0.05 V from that of the stack with no layer, for an unknown cause. So the zero of these shifts is unsure by about that much, and those from the blank were mostly more negative than the measured ones. This layer's mean shift is negative from the blank and positive from the stack with no layer, so the calculation doesn't show which way it moves a threshold.", "threshold_shift_of_all_cells_V": {"mean": -0.156, "standard_error": 0.06, "cells": 126, "mean_from_the_stack_with_no_layer": 0.112}, "r2SCAN": {"vacuum_step_hafnia_less_silica_eV": -1.399, "slab_gap_eV": 3.029, "highest_filled_state_shares": {"O": 0.96, "Si": 0.0, "Hf": 0.04, "Nb": 0.0, "Zr": 0.0}, "lowest_empty_state_shares": {"O": 0.31, "Si": 0.01, "Hf": 0.02, "Nb": 0.65, "Zr": 0.01}, "threshold_shift_V": -0.458, "largest_force_left_eV_per_angstrom": 0.088, "dopants": {"Nb": {"effective_coordination_number": 4.5, "oxygen_bond_angstrom": 1.908, "share_of_its_oxygens_on_Si": 0.28, "share_of_its_oxygens_on_Hf": 0.48}, "Zr": {"effective_coordination_number": 4.46, "oxygen_bond_angstrom": 2.01, "share_of_its_oxygens_on_Si": 0.33, "share_of_its_oxygens_on_Hf": 0.33}}, "Si_O_Si_bridges": 42, "oxygens_on_one_Si": 12, "O_O_bonds": 0}, "structure_from_the_learned_potentials": {"cell_angstrom": [10.5, 10.5, 30.0], "elements": "O O Si O Si O O O O O Si Si O O O O O O O Si O O Si O O O O O Si O O O O Si O Si O Si O O Si O O O Si O O O Si O Si Si Si Si Si O O O O O O O O O Si Si Si Si O Si O Si Hf O O O Hf Hf O O O O O O Hf Hf O O O O O O O O O O O O O O O Hf Hf O O Hf Hf O O Hf Hf O O O Hf O O Hf Hf Hf O Hf O O O O O Hf O O Hf Hf O Hf O O O O Hf Hf O O Hf Hf O O Nb O O O O O O Zr Nb O O Nb O O O O O Zr O O O Nb O Nb Nb", "tags": "000100110111100000111011001101010000010101100100101111111100111110000000112212212121222121111221222222112111122221221122112121122211211112121112111111111111111111111111111", "positions_angstrom": [[3.497, 2.172, 6.532], [4.709, 10.22, 8.859], [0.591, 2.062, 8.894], [7.542, 2.648, 9.664], [2.102, 1.363, 6.542], [1.678, 7.81, 5.434], [0.77, 2.084, 10.488], [2.806, 3.351, 11.595], [9.574, 1.588, 8.55], [8.564, 0.566, 10.837], [6.778, 4.018, 10.042], [8.348, 6.353, 11.438], [5.415, 3.62, 10.83], [1.025, 2.388, 5.877], [9.637, 4.157, 6.625], [4.038, 8.484, 6.086], [7.383, 0.137, 8.501], [5.687, 0.768, 6.692], [4.513, 7.761, 11.349], [4.104, 4.293, 11.48], [9.859, 6.188, 10.772], [10.448, 8.305, 9.167], [4.543, 1.008, 9.796], [7.521, 4.992, 11.129], [1.365, 6.654, 7.815], [8.922, 6.267, 8.246], [7.98, 7.561, 10.334], [2.301, 7.749, 10.085], [2.509, 8.99, 6.192], [9.119, 9.632, 12.952], [2.26, 10.498, 5.667], [3.103, 1.022, 10.46], [4.19, 7.248, 8.463], [8.236, 1.189, 9.369], [9.948, 6.637, 5.899], [6.011, 10.142, 7.833], [7.526, 5.428, 6.205], [3.77, 7.067, 10.055], [5.747, 3.474, 6.607], [2.776, 8.065, 13.591], [4.978, 2.168, 7.147], [9.388, 9.71, 15.639], [2.622, 2.564, 15.02], [4.911, 2.234, 8.79], [9.001, 5.64, 6.754], [4.546, 9.741, 13.026], [5.216, 6.1, 6.567], [1.629, 1.094, 8.091], [2.104, 1.902, 11.386], [0.963, 3.523, 8.254], [4.246, 8.139, 12.907], [9.361, 7.153, 9.515], [5.449, 0.552, 12.537], [1.675, 7.2, 14.443], [5.906, 7.58, 15.345], [3.727, 5.513, 10.476], [8.941, 6.886, 15.789], [0.255, 7.896, 14.148], [6.573, 4.87, 8.66], [2.074, 9.091, 7.745], [6.938, 0.356, 13.057], [1.787, 1.094, 12.726], [8.97, 1.855, 13.183], [5.635, 0.767, 10.954], [8.436, 0.506, 12.442], [6.244, 4.941, 7.053], [4.938, 7.596, 7.095], [1.471, 7.997, 8.74], [6.199, 8.6, 7.367], [1.042, 6.544, 6.216], [1.518, 5.007, 5.932], [0.704, 3.779, 6.652], [9.916, 6.215, 20.271], [4.282, 3.102, 20.243], [6.465, 6.563, 22.751], [9.965, 4.04, 22.561], [5.926, 4.024, 19.556], [8.215, 5.447, 23.043], [8.21, 9.326, 24.496], [2.796, 8.763, 18.075], [6.465, 4.038, 22.559], [8.189, 5.259, 20.976], [2.964, 6.562, 22.752], [4.548, 0.472, 15.878], [4.714, 5.448, 23.043], [1.213, 0.2, 23.028], [8.218, 6.888, 24.563], [8.497, 4.18, 16.586], [9.964, 1.319, 22.743], [9.927, 1.518, 19.614], [6.046, 3.132, 17.855], [8.552, 7.791, 20.538], [6.006, 8.639, 19.672], [4.712, 9.327, 24.5], [4.714, 6.887, 24.566], [1.2, 5.546, 20.98], [6.462, 9.29, 22.547], [4.713, 4.074, 24.512], [9.965, 6.565, 22.741], [4.712, 1.632, 24.557], [9.965, 9.293, 22.545], [6.465, 8.037, 24.133], [3.615, 6.473, 17.229], [4.669, 0.424, 20.915], [2.964, 9.288, 22.546], [6.734, 7.039, 20.485], [3.006, 1.469, 20.372], [1.851, 3.155, 20.031], [7.901, 1.601, 15.813], [1.213, 5.448, 23.041], [9.965, 8.035, 24.128], [1.215, 4.074, 24.514], [1.214, 1.631, 24.559], [0.532, 8.028, 20.02], [2.964, 8.036, 24.134], [2.963, 1.314, 22.741], [10.168, 9.601, 18.255], [6.06, 1.518, 16.816], [9.964, 2.781, 24.141], [6.464, 2.78, 24.139], [4.915, 5.648, 20.875], [10.053, 9.827, 20.357], [8.213, 4.073, 24.515], [4.281, 5.109, 18.506], [2.962, 4.038, 22.558], [7.462, 0.341, 18.0], [4.937, 0.573, 18.354], [4.712, 0.198, 23.027], [1.209, 6.886, 24.563], [6.464, 1.315, 22.745], [0.668, 2.793, 18.409], [2.997, 4.907, 20.149], [8.214, 1.631, 24.561], [6.356, 0.032, 19.857], [1.306, 0.257, 20.914], [1.357, 4.181, 17.206], [10.366, 1.704, 16.862], [1.213, 9.326, 24.499], [0.917, 7.83, 18.056], [8.214, 0.201, 23.028], [6.977, 5.901, 18.746], [4.82, 7.953, 16.477], [9.063, 2.927, 20.735], [2.964, 2.78, 24.137], [7.338, 4.195, 14.057], [7.238, 2.612, 20.199], [8.208, 5.847, 17.102], [5.442, 2.973, 15.362], [7.116, 8.569, 15.049], [1.708, 5.696, 13.934], [8.193, 0.064, 20.881], [9.874, 4.12, 19.396], [3.811, 5.206, 15.677], [3.044, 0.858, 14.27], [8.918, 8.242, 14.227], [9.758, 6.519, 18.222], [8.289, 6.897, 12.957], [9.178, 0.312, 17.027], [2.308, 1.184, 18.414], [2.151, 6.344, 18.7], [1.836, 7.16, 16.118], [4.561, 4.702, 12.997], [6.42, 6.053, 15.842], [1.688, 4.213, 15.274], [2.122, 10.329, 15.875], [4.578, 1.691, 13.205], [5.218, 7.257, 13.882], [8.634, 3.019, 14.665], [10.296, 3.75, 14.641], [5.428, 4.586, 14.667], [3.272, 10.401, 17.315]]}, "structure_after_r2SCAN": {"cell_angstrom": [10.5, 10.5, 30.0], "elements": "O O Si O Si O O O O O Si Si O O O O O O O Si O O Si O O O O O Si O O O O Si O Si O Si O O Si O O O Si O O O Si O Si Si Si Si Si O O O O O O O O O Si Si Si Si O Si O Si Hf O O O Hf Hf O O O O O O Hf Hf O O O O O O O O O O O O O O O Hf Hf O O Hf Hf O O Hf Hf O O O Hf O O Hf Hf Hf O Hf O O O O O Hf O O Hf Hf O Hf O O O O Hf Hf O O Hf Hf O O Nb O O O O O O Zr Nb O O Nb O O O O O Zr O O O Nb O Nb Nb", "tags": "000100110111100000111011001101010000010101100100101111111100111110000000112212212121222121111221222222112111122221221122112121122211211112121112111111111111111111111111111", "positions_angstrom": [[3.497, 2.172, 6.532], [4.709, 10.22, 8.859], [0.591, 2.062, 8.894], [7.563, 2.656, 9.672], [2.102, 1.363, 6.542], [1.678, 7.81, 5.434], [0.826, 2.088, 10.484], [2.841, 3.411, 11.611], [9.574, 1.588, 8.55], [8.647, 0.58, 10.806], [6.801, 4.028, 10.037], [8.412, 6.342, 11.428], [5.428, 3.622, 10.794], [1.025, 2.388, 5.877], [9.637, 4.157, 6.625], [4.038, 8.484, 6.086], [7.383, 0.137, 8.501], [5.687, 0.768, 6.692], [4.607, 7.86, 11.264], [4.158, 4.329, 11.482], [9.897, 6.144, 10.728], [10.448, 8.305, 9.167], [4.595, 1.01, 9.801], [7.538, 5.005, 11.131], [1.365, 6.654, 7.815], [8.922, 6.267, 8.246], [8.022, 7.554, 10.345], [2.313, 7.76, 10.083], [2.509, 8.99, 6.192], [9.271, 9.748, 12.898], [2.26, 10.498, 5.667], [3.183, 1.053, 10.51], [4.19, 7.248, 8.463], [8.236, 1.189, 9.369], [9.948, 6.637, 5.899], [6.011, 10.142, 7.833], [7.526, 5.428, 6.205], [3.794, 7.109, 10.052], [5.747, 3.474, 6.607], [3.031, 8.233, 13.552], [4.978, 2.168, 7.147], [9.693, 9.783, 15.525], [2.879, 2.629, 14.967], [4.911, 2.234, 8.79], [9.001, 5.64, 6.754], [4.857, 9.809, 12.989], [5.216, 6.1, 6.567], [1.629, 1.094, 8.091], [2.159, 1.948, 11.392], [0.963, 3.523, 8.254], [4.481, 8.237, 12.831], [9.383, 7.14, 9.507], [5.647, 0.67, 12.486], [1.934, 7.29, 14.312], [6.18, 7.653, 15.209], [3.775, 5.574, 10.521], [9.224, 7.047, 15.715], [0.499, 7.94, 13.976], [6.573, 4.87, 8.66], [2.074, 9.091, 7.745], [7.136, 0.643, 13.046], [1.881, 1.152, 12.75], [9.278, 1.982, 13.062], [5.763, 0.781, 10.888], [8.628, 0.644, 12.408], [6.244, 4.941, 7.053], [4.938, 7.596, 7.095], [1.471, 7.997, 8.74], [6.199, 8.6, 7.367], [1.042, 6.544, 6.216], [1.518, 5.007, 5.932], [0.704, 3.779, 6.652], [10.31, 6.31, 20.132], [4.674, 3.216, 20.121], [6.86, 6.67, 22.605], [10.36, 4.148, 22.415], [6.295, 4.121, 19.427], [8.61, 5.555, 22.897], [8.606, 9.434, 24.351], [3.169, 8.779, 17.958], [6.86, 4.146, 22.413], [8.58, 5.345, 20.826], [3.359, 6.67, 22.607], [4.836, 0.573, 15.753], [5.109, 5.556, 22.897], [1.608, 0.308, 22.883], [8.613, 6.995, 24.417], [8.812, 4.294, 16.457], [10.359, 1.427, 22.597], [10.313, 1.624, 19.468], [6.365, 3.188, 17.735], [8.926, 7.878, 20.406], [6.424, 8.77, 19.54], [5.107, 9.435, 24.355], [5.11, 6.995, 24.42], [1.583, 5.64, 20.848], [6.857, 9.398, 22.402], [5.108, 4.181, 24.366], [10.36, 6.673, 22.595], [5.107, 1.74, 24.412], [10.36, 9.401, 22.4], [6.86, 8.145, 23.988], [3.91, 6.574, 17.13], [5.071, 0.555, 20.768], [3.359, 9.396, 22.401], [7.103, 7.161, 20.361], [3.392, 1.583, 20.257], [2.255, 3.265, 19.865], [8.26, 1.727, 15.695], [1.608, 5.556, 22.896], [10.36, 8.143, 23.982], [1.61, 4.182, 24.368], [1.609, 1.739, 24.414], [0.901, 8.13, 19.879], [3.359, 8.144, 23.988], [3.358, 1.422, 22.596], [10.525, 9.706, 18.121], [6.399, 1.6, 16.668], [10.359, 2.889, 23.995], [6.859, 2.888, 23.993], [5.31, 5.761, 20.736], [10.443, 9.932, 20.225], [8.608, 4.181, 24.37], [4.647, 5.233, 18.376], [3.358, 4.146, 22.412], [7.838, 0.456, 17.866], [5.324, 0.608, 18.195], [5.108, 0.306, 22.881], [1.604, 6.994, 24.417], [6.859, 1.423, 22.599], [1.063, 2.88, 18.26], [3.37, 5.026, 20.015], [8.609, 1.739, 24.416], [6.757, 0.167, 19.717], [1.689, 0.372, 20.779], [1.713, 4.294, 17.068], [10.747, 1.797, 16.715], [1.608, 9.434, 24.354], [1.244, 7.944, 17.912], [8.609, 0.309, 22.882], [7.332, 6.01, 18.617], [5.101, 8.057, 16.335], [9.443, 3.032, 20.587], [3.359, 2.888, 23.991], [7.627, 4.306, 13.94], [7.63, 2.701, 20.026], [8.537, 5.956, 17.002], [5.746, 3.041, 15.227], [7.366, 8.674, 14.919], [2.059, 5.804, 13.758], [8.585, 0.17, 20.739], [10.274, 4.207, 19.251], [4.12, 5.279, 15.59], [3.227, 0.91, 14.215], [9.162, 8.315, 14.115], [10.107, 6.614, 18.094], [8.457, 6.934, 12.931], [9.542, 0.422, 16.893], [2.711, 1.252, 18.299], [2.453, 6.417, 18.569], [2.101, 7.22, 15.976], [4.725, 4.736, 12.961], [6.718, 6.144, 15.71], [2.031, 4.335, 15.137], [2.419, 10.345, 15.835], [4.697, 1.777, 13.095], [5.469, 7.316, 13.756], [8.951, 3.158, 14.543], [10.613, 3.884, 14.539], [5.714, 4.665, 14.562], [3.654, 10.437, 17.216]]}, "run_times": ["melt and quench of 2 cells with the learned potential PET-MAD, 64 runs (171 atoms): 4,089 to 6,558 s each on 4 vCPUs (AMD EPYC).", "r²SCAN relaxation, 128 runs (171 atoms): 105 to 1,025 s each on 16 vCPUs (AMD EPYC, Intel Xeon).", "HSE06 single point, 4 runs (171 atoms): 503 to 756 s each on 16 vCPUs (AMD EPYC)."]}